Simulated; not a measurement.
{"formula": "Ca2CuTeO6", "space_group": "P2_1/c", "property": "relaxed structure and formation energy", "method": {"name": "r²SCAN", "program": "dft", "known_error": "On oxides and halides in our tests, it missed measured formation enthalpies by 0.07 eV per atom and volumes by 1% on average. Its competing phases and elements may have used any of our builds. Put on one zero, their energies agreed within 0.13 meV per atom in nine of ten, but about one magnetic run in fifty ended in another state."}, "notes": ["A learned potential took the relaxation's first steps, and DFT finished it. No distortion of lower symmetry was looked for, except any that an order of spins or orbitals brings, so the crystal may be unstable against one.", "The values with spin–orbit coupling rest on a further run, with no atom moved and the spins started along c. All the others leave it out.", "The hull is built from a list of measured and predicted phases of these elements, in the same method. Most of those were relaxed by a learned potential and then loosely by DFT, which in a few left the potential's cell as it was.", "In our tests the cohesive energies of 22 transition metals missed by 0.4 eV per atom on average, and a compound carries its elements' errors in proportion.", "A label such as O1 counts that element's sites, in the structure's order.", "The formation energy is relative to fcc Ca, fcc Cu, trigonal Te and O₂ molecules.", "Our list of phases has no other structure of this formula, so none was compared.", "Its gap is called direct or indirect in the zone of the magnetic cell, which is twice as large as the crystal's primitive cell and folds its bands.", "r²SCAN can choose the wrong magnetic order, or give one to a crystal that really has none."], "caution": "Some of these results are doubtful; see the notes after them.", "values": {"formation_energy_eV_per_atom": -2.026, "energy_above_hull_meV_per_atom": 31, "cohesive_energy_eV_per_atom": 4.76, "band_gap_eV": 0.81, "gap_is_direct": true, "least_direct_gap_eV": 0.81, "density_g_per_cm3": 5.19, "volume_Å3_per_atom": 11.75, "magnetic_order": "antiferromagnetic", "kind_of_order_is_decided_in_this_method": true, "net_moment_μB_per_formula_unit": 0.0, "formation_energy_with_spin_orbit_eV_per_atom": -2.019, "band_gap_with_spin_orbit_eV": 0.8, "dimensions_of_bonding": 3, "is_polar": false, "nearest_neighbours_Å": {"Te–O": 1.92, "Cu–O": 1.93, "Ca–O": 2.34}, "neighbours": {"Ca": "8 O at 2.34 to 2.62 Å [1 more O at 3.28 Å]", "Cu": "6 O (2 at 1.93 and 4 at 2.20 Å, the nearest two 180° apart) [CuO₆ octahedron, uneven bonds, angles 85 to 95°]", "Te": "6 O (2 at 1.92, 2 at 1.93 and 2 at 1.95 Å) [TeO₆ octahedron]", "O1": "1 Cu at 1.93 Å, 1 Te at 1.95 Å (Cu–O–Te 146°) and 2 Ca at 2.35 and 2.40 Å", "O2": "1 Te at 1.92 Å, 1 Cu at 2.20 Å and 3 Ca (1 at 2.34 and 2 at 2.62 Å)", "O3": "1 Te at 1.93 Å, 1 Cu at 2.20 Å and 3 Ca (1 at 2.37, 1 at 2.61 and 1 at 2.62 Å)"}, "shortest_distances_of_other_pairs_Å": {"Ca–Cu": 3.14, "Ca–Ca": 3.78}, "lowest_mixture_of_other_formulas": [{"formula": "Ca5Te3O14", "space_group": "Cmce", "share_of_atoms": 0.55, "formation_energy_eV_per_atom": -2.271, "structure_is_from": "the Materials Project"}, {"formula": "Ca3TeO6", "space_group": "P2_1/c", "share_of_atoms": 0.25, "formation_energy_eV_per_atom": -2.618, "structure_is_from": "the Materials Project"}, {"formula": "CuO", "space_group": "C2/c", "share_of_atoms": 0.2, "formation_energy_eV_per_atom": -0.771, "structure_is_from": "the Materials Project"}], "energy_above_that_mixture_meV_per_atom": 31}, "structure": {"cell": {"a": 5.521, "b": 5.72, "c": 9.259, "beta": 126.5}, "sites": [["Ca", "4e", 0.2589, 0.0582, 0.7498], ["Cu", "2a", 0, 0, 0], ["Te", "2d", 0.5, 0, 0.5], ["O", "4e", 0.1538, 0.0345, 0.2488], ["O", "4e", 0.2597, 0.6818, 0.0456], ["O", "4e", 0.3705, 0.2181, 0.0495]], "relaxed_in": "r²SCAN", "before_relaxation": {"source": "a calculated one from the Alexandria database", "space_group": "P2_1/c", "cell": {"a": 5.583, "b": 5.795, "c": 9.379, "beta": 126.44}, "sites": [["Ca", "4e", 0.259, 0.059, 0.7495], ["Cu", "2a", 0, 0, 0], ["Te", "2d", 0.5, 0, 0.5], ["O", "4e", 0.1508, 0.0378, 0.2491], ["O", "4e", 0.2591, 0.6815, 0.0464], ["O", "4e", 0.3716, 0.2168, 0.051]]}}, "notes_on_the_results": {"notes": ["In a separate calculation of its elastic constants at 0 K, a strain lowered the structure's energy, so it came out mechanically unstable. These values are for it undistorted.", "Through its 8 O, Ca shares faces with 1 Cu and 1 Te, edges with 4 Ca, 2 Cu and 2 Te, and corners with 6 Ca, 1 Cu and 1 Te. Through its 6 O, Cu shares faces with 2 Ca, edges with 4 Ca, and corners with 2 Ca and 6 Te. Through its 6 O, Te shares faces with 2 Ca, edges with 4 Ca, and corners with 2 Ca and 6 Cu.", "Without a U, the gap in r²SCAN of a compound with moments on an open d shell can be several times too narrow."]}, "run_times": {"relaxation_and_ground_state": ["The learned potential PET-MAD, first guess at the structure, which DFT may not use (20 atoms): 22 s on 4 vCPUs (AMD EPYC).", "r²SCAN single point, 2 runs (20 atoms): 16 s (36 k-points, spin-polarised) and 17 s (72 k-points, light settings) on 4 vCPUs (AMD EPYC).", "r²SCAN single point, 17 runs (spin-polarised): from 9 s (20 atoms, 96 k-points, light settings) to 42 s (40 atoms, 96 k-points) on 16 vCPUs (AMD EPYC), summing to 5.6 min.", "r²SCAN relaxation (20 atoms, 72 k-points, spin-polarised, 6 steps): 19 s on 16 vCPUs (AMD EPYC).", "r²SCAN single point with band energies, 3 runs (40 atoms, spin-polarised): from 36 s (96 k-points, bands at 5 k-points) to 3.7 min (96 k-points, bands at 106 k-points) on 16 vCPUs (AMD EPYC), summing to 4.9 min.", "r²SCAN+SOC single point with band energies (40 atoms, 32 k-points, bands at 12 k-points): 75 s on 16 vCPUs (AMD EPYC).", "Together these used 3.3 vCPU-hours."]}}